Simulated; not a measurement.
{"formula": "CuCd(SeO3)2", "space_group": "P2_1/c", "property": "relaxed structure and ground state", "method": {"name": "LAK", "program": "VASP 6.6.1", "in_general": "The crystal is relaxed with density functional theory in VASP, a plane-wave PAW code, using LAK, a meta-GGA functional, with spin. DFT starts from a learned potential's guess (PET-MAD or PET-OMat) where that lies near the starting structure, and from the starting structure too where the guess goes far. A few collinear magnetic orders are tried wherever a moment survives, and the relaxation keeps the starting symmetry unless such an order lowers it. All this is at 0 K, for perfectly ordered crystals, without zero-point energy, spin–orbit coupling, a Hubbard U or long-range dispersion forces. VASP gives the energies, forces and stresses, and our own optimiser moves the atoms and the cell, with the stress corrected for the finite cutoff."}, "values": {"volume_Å3_per_atom": 14.73, "density_g_per_cm3": 4.84, "formation_energy_eV_per_atom": -1.063, "band_gap_eV": 1.94, "least_direct_gap_eV": 2.11, "magnetic_order": "ferromagnetic", "net_spin_moment_μB_per_formula_unit": 1.0, "largest_atomic_spin_moment_μB": 0.71}, "structure": {"cell": {"a": 7.597, "b": 10.525, "c": 7.387, "beta": 93.79}, "sites": [["Cu", "4e", 0.1854, 0.083, 0.4772], ["Cd", "4e", 0.2417, 0.0463, 0.0158], ["Se", "4e", 0.0652, 0.7204, 0.7463], ["Se", "4e", 0.4454, 0.6069, 0.1978], ["O", "4e", 0.0393, 0.6221, 0.9268], ["O", "4e", 0.0423, 0.6136, 0.5712], ["O", "4e", 0.1385, 0.2067, 0.2745], ["O", "4e", 0.2868, 0.0107, 0.71], ["O", "4e", 0.3686, 0.0147, 0.3307], ["O", "4e", 0.4811, 0.634, 0.4235]], "relaxed_in": "LAK", "starting_structure": "a measured one from the Crystallography Open Database", "before_relaxation": {"space_group": "P2_1/c", "cell": {"a": 7.515, "b": 10.394, "c": 7.257, "beta": 94.4}, "sites": [["Cu", "4e", 0.1835, 0.0819, 0.4769], ["Cd", "4e", 0.2396, 0.0497, 0.0134], ["Se", "4e", 0.0676, 0.7201, 0.7462], ["Se", "4e", 0.4468, 0.6071, 0.1975], ["O", "4e", 0.0433, 0.6198, 0.9278], ["O", "4e", 0.0477, 0.6139, 0.5687], ["O", "4e", 0.139, 0.2109, 0.2787], ["O", "4e", 0.2882, 0.011, 0.7123], ["O", "4e", 0.3685, 0.0144, 0.3305], ["O", "4e", 0.4866, 0.6382, 0.424]]}}, "measured": ["Measured at an unlisted temperature: a = 7.515 Å, b = 10.394 Å, c = 7.257 Å and β = 94.40° (Cao et al., Dalton Transactions, 2015; COD 7035127). The relaxed volume is 4.3% larger. In the measured cell, the relaxed fractional coordinates put every atom within 0.06 Å of its measured place."], "notes_on_the_results": {"notes": ["Relaxed CuCd(SeO₃)₂: space group P2_1/c, 40 atoms in the primitive cell, 14.73 Å³ per atom, 4.84 g/cm³", "Neighbours: Cu has 5 O (4 at 1.94 to 2.00 and 1 at 2.44 Å). Cd has 7 O at 2.32 to 2.75 Å [1 more O at 3.22 Å]. Se1 and Se2 have 3 O at 1.69 to 1.74 Å [SeO₃ trigonal pyramid]. O1 has 1 Se at 1.71 Å and 2 Cu at 1.94 and 2.44 Å. O2 has 1 Se at 1.71 Å and 2 Cd at 2.32 Å. O3 and O5 have 1 Se at 1.73 to 1.74 Å, 1 Cu at 1.96 to 2.00 Å (Se–O–Cu 118°) and 1 Cd at 2.48 to 2.70 Å. O4 has 1 Se at 1.73 Å, 1 Cu at 1.99 Å (Se–O–Cu 117°) and 1 Cd at 2.34 Å. O6 has 1 Se at 1.69 Å and 2 Cd at 2.32 and 2.75 Å. The shortest Cu–Cu distance is 3.35 Å, Cu–Cd 3.48 Å and Cd–Cd 3.79 Å.", "Formation energy: −1.063 eV per atom, from fcc Cu (space group Fm-3m), hcp Cd (space group P6_3/mmc), trigonal Se (space group P3_121) and O₂ molecules.", "Magnetism: undecided, since the lowest states are too close to rank with confidence. One has opposed spins and no net moment, and the results here are for another, which is ferromagnetic, with a net moment of 1.00 μB per formula unit (μ₀M = 0.079 T). The moments within atomic spheres, whose radii are about 0.4 of each atom's shortest bond and so grow with it, are Cu 0.71, O1 0.07, O3 0.07, O4 0.06, O5 0.07 μB.", "This is the lowest state found from 15 collinear starts. On the structure relaxed from parallel spins, rougher runs with fewer k-points give the states these energies in meV per Cu, by the share of Cu–Cu pairs that are opposed: parallel, 0; all at 3.35 Å, all at 5.08 Å and none at 5.10 Å, +0.1; none at 3.35 Å, all at 5.08 Å and half at 5.10 Å, +1.3; all at 3.35 Å, all at 5.08 Å and all at 5.10 Å, +2.1. With the full k-points, and relaxed only where that promised a gain, the best other state lies 0.1 meV per Cu higher. The gap depends on the order: in LAK and on the same k-points, the other state, with opposed spins and no net moment, has a gap that is 0.05 eV wider. The list leaves out further states, from +2.4 up.", "Band gap (LAK): 1.94 eV, from the top of the valence bands at a point near k = (0.25, 0, −0.33) in the majority spin to the bottom of the conduction bands at a point near k = (0.05, 0, −0.42) in the other. At their nearest, the two edges' k-points lie 0.18 Å⁻¹ apart. The least direct gap within one spin is 2.11 eV, at the zone-boundary point k = (0.5, 0, 0). Here k is in the reciprocal axes of the conventional cell."]}, "run_times": {"this_calculation": ["The learned potential PET-MAD, first guess at the structure, which DFT may not use (40 atoms): 17 s on 4 vCPUs (AMD EPYC).", "VASP, LAK single point, 5 runs (40 atoms, 8 k-points, light settings): from 12 min to 24 min (spin-polarised) on 4 vCPUs (AMD EPYC), summing to 1.7 h.", "VASP, LAK single point, 15 runs (spin-polarised): from 6.0 min (40 atoms, 8 k-points, light settings) to 52 min (80 atoms, 6 k-points, light settings) on 16 vCPUs, summing to 6.2 h.", "VASP, LAK single point (80 atoms, 16 k-points, spin-polarised): 45 min on 32 vCPUs (AMD EPYC).", "The learned potential PET-OMat, finite-difference Hessian to precondition DFT's relaxation, 2 runs: 15 s (40 atoms) and 24 s (80 atoms) on 4 vCPUs.", "VASP, LAK relaxation (40 atoms, 8 k-points, spin-polarised, 8 steps): 60 min on 16 vCPUs (Intel Xeon).", "VASP, LAK relaxation (80 atoms, 6 k-points, spin-polarised, 10 steps): 2.4 h on 32 vCPUs (AMD EPYC).", "VASP, LAK single point with band energies (40 atoms, 32 k-points, bands at 101 k-points, spin-polarised): 64 min on 32 vCPUs (AMD EPYC).", "Together these used 257 vCPU-hours."]}}